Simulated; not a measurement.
{"formula": "La2Pt3Ga", "space_group": "Fmmm", "property": "orbital make-up of the electronic states", "method": {"name": "r²SCAN, with Löwdin's projections of the states", "program": "our DFT code", "known_error": "In our tests on 61 crystals, our DFT code and VASP agreed within 0.05 eV on a centre and 1 point on a share nine times in ten, but another choice of orbitals often changes a share by 10 to 60% of itself, and typically moves a centre by 0.1 eV, or by 0.3 for an early metal's d and 0.7 for a metal's p."}, "notes": ["Our DFT code projects the states on free atoms' orbitals, made orthogonal by Löwdin's method, and our own script averages over energy, so counts and shares are approximate.", "A shell's centre is the mean energy of the middle 80% of its filled states, over all its element's atoms, and its marks are the means around their 10% and 90% points. Its count includes its share of the bonds, so a formally empty shell has one too.", "Energies are from the Fermi level, and states are counted down to −12 eV, or −17 for La 5d, Ga 4s and Ga 4p. A shell may have gaps between its marks, so its centre is a mean and needn't be a level. Weight in a distant band can pull a mark far out, and the centre too.", "Densities of states are of both spins, and are converged to about 5%, except beside narrow peaks and in dips. Those at the Fermi level are averaged over about 0.1 eV, so beside a steep edge they take in its tail.", "The rest of the states lies in shells that aren't named, such as most elements' outer s, or in no orbital, as between the atoms. Most metals' empty p shells aren't projected on, so their neighbours' counts and shares take in part of that weight.", "The d shell of La is wide enough to take in part of the neighbours' states, so its weight in the filled states and at the Fermi level can be too high.", "The f shell of La is empty in the free atom, so its count is mixed in from other states, and its weight in the filled states and at the Fermi level depends much on the projection.", "These states are calculated without spin–orbit coupling, which would split Pt 5d."], "values": {"filled_shells": {"La 5d": {"electrons_per_atom": 2.0, "centre_eV": -2.89, "lower_mark_eV": -5.8, "upper_mark_eV": -0.3}, "La 4f": {"electrons_per_atom": 0.2, "centre_eV": -2.26, "lower_mark_eV": -4.5, "upper_mark_eV": -0.3}, "Pt 5d": {"electrons_per_atom": 9.0, "centre_eV": -3.28, "lower_mark_eV": -4.7, "upper_mark_eV": -1.7}, "Ga 4s": {"electrons_per_atom": 1.2, "centre_eV": -6.75, "lower_mark_eV": -7.9, "upper_mark_eV": -1.6}, "Ga 4p": {"electrons_per_atom": 2.0, "centre_eV": -2.92, "lower_mark_eV": -5.2, "upper_mark_eV": -0.3}}, "states_at_the_fermi_level_per_eV_per_atom": 0.55, "mean_states_per_eV_per_atom_in_ranges_from_the_fermi_level": {"−1.5 to 0 eV": 0.43, "−0.3 to 0 eV": 0.58, "0 to 0.3 eV": 0.63, "0 to 1.5 eV": 0.76}, "shares_at_the_fermi_level_percent": {"La 5d": 40, "Ga 4p": 20, "Pt 5d": 18, "La 4f": 4, "Ga 4s": 1, "the rest": 17}, "states_at_the_fermi_level_per_eV_per_atom_of_its_element": {"La 5d": 0.66, "La 4f": 0.073, "Pt 5d": 0.2, "Ga 4s": 0.038, "Ga 4p": 0.67}}, "structure": {"cell": {"a": 7.951, "b": 9.053, "c": 15.186}, "sites": [["La", "8f", 0.25, 0.25, 0.25], ["La", "8g", 0.2443, 0, 0], ["Pt", "8i", 0, 0, 0.1689], ["Pt", "16m", 0, 0.2367, 0.4124], ["Ga", "8i", 0, 0, 0.3319]], "relaxed_in": "r²SCAN", "starting_structure": "a calculated one from the Alexandria database"}, "ground_state": {"method": "r²SCAN", "program": "our DFT code", "energy_above_hull_meV_per_atom": 41, "magnetic_order": "none"}, "notes_on_the_results": {"notes": ["Within 1.5 eV of the Fermi level the density of states, per eV and atom and averaged over about 0.1 eV, is highest (0.93) at the upper end of that range. Within 1.5 eV of the Fermi level it is lowest (0.23) at −0.85 eV."]}, "run_times": {"this_property": ["Our DFT code, r²SCAN single point with density of states (12 atoms, 7×7×7 k-mesh, 12×12×12 k-mesh for the density of states): 68 s on 16 vCPUs (AMD EPYC)."]}}